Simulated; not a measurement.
{"property": "XPS core-level shifts at a defect", "host": "4H-SiC", "formula": "SiC", "space_group": "P6_3mc", "defect": "Ti on a site of Si next to a vacancy of C", "symbol": "Ti_Si–v_C(-2)", "charge": -2, "series": ["Core-level shifts of Ti in 4H-SiC", "Core-level shifts of the host's atoms around a guest on a site of Si next to a vacancy of C in 4H-SiC"], "method": "Every value is calculated by DFT, and not measured, in the plane-wave PAW program VASP 6.6.1. The cell has 160 sites, on a lattice from r²SCAN in our DFT code, with one mean-value k-point, a cutoff of 410 eV and the PAW files C, Si_GW and Ti_sv. The start is the lowest state of this charge in an earlier search of many sites, shapes and spins, in r²SCAN and HSE06. Its relaxation is in the meta-GGA r²SCAN, as a closed shell. That state's bonds, charges and core levels are used to choose at most three atoms, within 5.5 Å of the defect. On that structure, r²SCAN, the screened hybrid HSE06 and the GGA PBEsol give each one's binding energy as the difference of two total energies (ΔSCF), without and with a whole core hole. Its electron leaves the cell, the valence electrons relax, and the atoms and the other core electrons are held. The hole has no spin, and there is no spin–orbit coupling. Such an energy holds a constant of the PAW file, so only its shift is given, from a reference in the same supercell. Our own code aligns each cell with the perfect one by its far atoms' core levels, and takes out the potential of a charged defect's images, as Kumagai and Oba's point charges (Phys. Rev. B 89, 195205) in the crystal's calculated static permittivity. Bader charges are from critic2, with the smooth valence density summed in the whole density's basins, so they can differ from all-electron ones. The warm-ups start from neutral atoms' density, which in a charged cell draws a harmless warning from VASP's mixer (BRMIX).", "definitions": "A positive shift is to a higher binding energy. It's that between two peaks of one sample, with one Fermi level, in the limit of few defects. A defect that moves the Fermi level also moves all the peaks together, which isn't counted. A charged defect's own potential is counted, with no screening by free carriers or by a nearby defect of the other sign. The initial-state part is from the Kohn–Sham core level in the ground state, and the screening part is the rest, which is negative where the electrons screen the hole better than at the reference. The final state is the one that an SCF with a closed shell reached, and there are no satellites, widths or intensities. Few atoms lie beside a dilute defect, so a shift doesn't show that its peak could be seen. A small v is a vacancy.", "lab_check": "This method missed its lab check, whose mark was a mean miss of 25%. On 36 shifts of a host's atom with one or two known bonds changed, r²SCAN's mean miss was 0.63 eV, or 56% of the measured shifts' mean size (59% in HSE06 and 52% in PBEsol). Of the 34 that were measured at 0.3 eV or more, it gave 33 the right sign and 1 almost no shift, but it gave the smaller shift of Si–H in silicon the wrong sign. All are lines of O, C, Si, Ge or As, so no metal's line was checked, and none was measured at a lone defect in a bulk crystal. They are of the same bond at a surface, at an interface or in a film, where its strain, screening and charge differ. Our shift was too large in 13 of the 14 where our defect was charged (mostly O–H), and too small in 15 of the 22 where it was neutral. On 6 shifts between two forms of a guest, mostly in heavily doped or implanted samples, r²SCAN's mean miss was 2.55 eV (89%), with every sign right. Most of that miss is from two shifts in SiO₂ between forms of opposite charge, which it made about 2.5 times too large.", "known_error": "In our tests in r²SCAN, a cell about twice as large moved 35 shifts at 16 charged defects by a mean 0.02 eV (1.5% of their mean size) and at most 0.08, and 12 shifts at 6 neutral ones by a mean 0.04 eV (6%) and at most 0.15, at a deep defect in silicon. A cutoff of 600 eV with harder PAW files for the light elements moved 20 shifts by a mean 0.01 eV (0.7%). Like atoms' core levels in the perfect cells differ by up to 0.04 eV, and mostly by under 0.01, so a shift of under 0.1 eV means little. Searching 61 defects again, with three times the random moves, found a lower state at 7 of their 183 stable charges (4%).", "notes": ["In our tests on a few gas molecules, the frozen core of this PAW file for Si made Si 2p shifts about 10% larger than all-electron ΔSCF's in PySCF with bonds to F or Cl, and about 20% with bonds to O."], "lines": [{"line": "Ti 2p", "atom": "Ti1", "which": "the defect's own Ti", "neighbours_in_r²SCAN": "3 C at 2.12 to 2.19 Å and 3 Si at 2.59 to 2.64 Å", "Bader_charge_in_r²SCAN_e": 1.54, "against": "the line of Ti_Si(0) in the same crystal", "shift_eV": {"r²SCAN": -1.74, "HSE06": -1.91, "PBEsol": -1.57}, "agreement_between_methods": "The three methods agree on the sign. They span 0.34 eV, or 20% of their mean size.", "parts_in_r²SCAN_eV": {"initial_state": -1.29, "screening": -0.45}, "alignment_and_images_included_in_r²SCAN_eV": -0.7, "reference_sites_in_r²SCAN": [{"neighbours": "4 C at 2.00 to 2.02 Å", "Bader_charge_e": 1.77}]}, {"line": "C 1s", "atom": "C7", "which": "the C whose bonds the defect changes most, or one of several such, which is on or near a site of its own, 2.2 Å from the nearest part of the defect", "neighbours_in_r²SCAN": "3 Si at 1.85 to 1.86 Å and 1 Ti at 2.19 Å", "Bader_charge_in_r²SCAN_e": -2.58, "against": "the line of C on the same kind of site in the perfect crystal", "shift_eV": {"r²SCAN": -1.4, "HSE06": -1.4, "PBEsol": -1.3}, "shift_from_the_mean_line_of_all_its_sites_eV": {"r²SCAN": -1.37, "HSE06": -1.38, "PBEsol": -1.27}, "agreement_between_methods": "The three methods agree on the sign. They span 0.10 eV, or 7% of their mean size.", "parts_in_r²SCAN_eV": {"initial_state": -1.21, "screening": -0.19}, "alignment_and_images_included_in_r²SCAN_eV": -0.66, "reference_sites_in_r²SCAN": [{"share": 0.5, "neighbours": "4 Si at 1.88 to 1.90 Å", "Bader_charge_e": -2.73, "shift_from_the_mean_eV": -0.03}, {"is_this_atom's": true, "share": 0.5, "neighbours": "4 Si at 1.89 Å", "Bader_charge_e": -2.73, "shift_from_the_mean_eV": 0.03}]}, {"line": "Si 2p", "atom": "Si2", "which": "the Si whose bonds the defect changes most, or one of several such, which is on or near a site of its own, 1.8 Å from the nearest part of the defect", "neighbours_in_r²SCAN": "3 C at 1.92 to 1.96 Å and 1 Ti at 2.64 Å", "Bader_charge_in_r²SCAN_e": 1.65, "against": "the line of Si on the same kind of site in the perfect crystal", "shift_eV": {"r²SCAN": -1.67, "HSE06": -1.62, "PBEsol": -1.53}, "shift_from_the_mean_line_of_all_its_sites_eV": {"r²SCAN": -1.69, "HSE06": -1.64, "PBEsol": -1.55}, "agreement_between_methods": "The three methods agree on the sign. They span 0.14 eV, or 9% of their mean size.", "parts_in_r²SCAN_eV": {"initial_state": -1.26, "screening": -0.41}, "alignment_and_images_included_in_r²SCAN_eV": -0.67, "reference_sites_in_r²SCAN": [{"is_this_atom's": true, "share": 0.5, "neighbours": "4 C at 1.88 to 1.89 Å", "Bader_charge_e": 2.74, "shift_from_the_mean_eV": -0.02}, {"share": 0.5, "neighbours": "4 C at 1.89 to 1.90 Å", "Bader_charge_e": 2.73, "shift_from_the_mean_eV": 0.02}]}], "structure_in_r²SCAN": {"shape": "One Ti lies 0.44 Å from a 4-fold site of Si, with 3 C at 2.12 to 2.19 Å and 3 Si at 2.59 to 2.64 Å. A 4-fold site of C is empty, 1.46 Å from the Ti. The empty site of C is of kind 1 of 2, which has 4 Si at 1.88 to 1.90 Å in the perfect crystal. The site of Si that holds Ti is of kind 1 of 2, which has 4 C at 1.88 to 1.89 Å in the perfect crystal.", "largest_force_eV_per_Å": 0.03, "triplet_above_the_closed_shell_at_this_structure_and_k_point_eV": 0.85, "nearest_and_most_shifted_atoms": {"columns": "atom, x, y and z (Å from the defect's middle), Bader charge (e), and initial-state shift (eV; C 1s, Si 2p and Ti 2p) from its own site in the perfect crystal, or for one of the defect's own atoms from its reference", "rows": ["Ti1 0.611 -0.354 0.185 +1.54 -1.29", "Si2 -2.003 -0.559 0.458 +1.65 -1.26", "Si3 -0.517 2.017 0.459 +1.65 -1.27", "Si4 -0.566 0.327 -2.017 +1.68 -1.22", "C5 2.528 0.446 -0.241 -2.60 -1.30", "C6 0.891 -2.416 -0.238 -2.60 -1.27", "C7 0.881 -0.505 2.354 -2.58 -1.21", "C8 0.971 -0.561 -2.743 -2.74 -0.72", "C9 -2.100 2.975 -0.178 -2.70 -0.55", "C10 -3.625 0.332 -0.179 -2.70 -0.56", "Si11 0.924 -2.335 -2.086 +2.73 -0.77", "Si12 2.480 0.373 -2.088 +2.73 -0.78", "C13 -0.601 2.123 -2.714 -2.73 -0.66", "C14 -2.140 -0.542 -2.714 -2.73 -0.66", "Si15 -0.623 -3.217 0.425 +2.74 -0.87", "Si16 2.468 2.156 0.424 +2.75 -0.87", "C17 0.958 3.081 -0.181 -2.74 -0.93", "C18 -2.181 -2.372 -0.182 -2.74 -0.93"]}, "references": {"Ti_Si(0)": "One Ti lies on a 4-fold site of Si, with 4 C at 2.00 to 2.02 Å. The site of Si that holds Ti is of kind 1 of 2, which has 4 C at 1.88 to 1.89 Å in the perfect crystal."}, "primitive_cell_Å": ["3.0779 0.0000 0.0000", "-1.5390 2.6655 0.0000", "0.0000 0.0000 10.0772"], "supercell_matrix": [[0, 4, 0], [2, -1, -1], [-5, -2, 0]], "nearest_image_Å": 12.3}, "run_times": ["r²SCAN relaxation in VASP, with core levels and a triplet's single point, 2 runs (159 to 160 atoms): 411 to 423 s each on 16 vCPUs (AMD EPYC).", "r²SCAN relaxation of the perfect cell in VASP, with core levels and Bader charges (160 atoms): 369 s on 16 vCPUs (AMD EPYC).", "r²SCAN single point in VASP, and its Bader charges in critic2, 3 runs (159 to 160 atoms): 228 to 319 s each on 16 vCPUs (AMD EPYC).", "r²SCAN single points without a core hole and with each, in VASP, from a semilocal warm-up, 4 runs (159 to 160 atoms): 379 to 1,105 s each on 16 vCPUs (AMD EPYC, Intel Xeon).", "HSE06 single point without a core hole, in VASP, from a semilocal warm-up, 3 runs (159 to 160 atoms): 464 to 998 s each on 16 vCPUs (AMD EPYC).", "HSE06 single point with a core hole, in VASP, from a semilocal warm-up, 8 runs (159 to 160 atoms): 397 to 1,147 s each on 16 vCPUs (AMD EPYC, Intel Xeon).", "PBEsol single points without a core hole and with each, in VASP, from a semilocal warm-up, 4 runs (159 to 160 atoms): 191 to 559 s each on 16 vCPUs (AMD EPYC, Intel Xeon).", "PBEsol single point without a core hole, in VASP, from a semilocal warm-up (160 atoms): 72 s on 16 vCPUs (AMD EPYC)."]}